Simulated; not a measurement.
{"material": "amorphous SiO₂/largely crystalline HfO₂ with an oxide layer of Ti, at 3.6×10¹⁴ cations/cm²", "family": "thinner and thicker dipole layers between amorphous silica and largely crystalline hafnia", "design": {"dopant": "Ti", "codopant": null, "share": 50, "cations": 4}, "added_cations_1e14_per_cm2": {"Ti": 3.63}, "method": "Learned potentials made this structure. NEP89 quenched the two films, and PET-MAD relaxed them, and then, with every mass set to 25 u, melted the middle of the stack at 5000 K, held it at 3200 K for 4.5 ps, cooled it to 1400 K in 9 ps and then to 100 K, and relaxed it. r²SCAN at 500 eV (PAW, Γ point, dipole correction) then relaxed it for up to 12 steps, towards 0.12 eV/Å. Atoms tagged 0 stayed where the potentials put them, and those tagged 2 moved as one body. The undoped stacks' and crystalline oxides' values were calculated beforehand in the DFT code, with the same PAW files. A threshold shift is the vacuum step of a blank, which is the same stack with a layer of HfO₂, less this stack's. The blank's layer has as many cations as this one. What HSE06 adds to the blank is taken from a blank with eight. No cell was tested for whether bonds still join the silica to the hafnia.", "check_against_measurements": "At this dose the method failed its check. With La, Al and Y, mean shifts from the blank were 0.165 V off, where predicting no shift gives 0.166, though the three came out in the measured order. From the stack with no layer, which wasn't the check's zero, they were 0.05 V off. The measured values were interpolated or scaled from other doses, and the other elements and quantities are unchecked at this one. Measured with Ti alone, in other stacks: about +0.25 V for 1 nm of its oxide (Maeng et al., Applied Physics Letters 96, 082905, 2010).", "limits": "There is no silicon channel, gate metal or fixed charge, and the layer was put at the interface by hand. The potentials have no explicit long-range electrostatics. PET-MAD's energies favour large dipoles more than r²SCAN's do, so it probably exaggerates differences between layers. The slab's free faces can set its gap. The melt's height is fixed by an assumed volume for each oxide, which the added thickness mostly repeats.", "note": "This is one small glass. Its step scatters from glass to glass by 0.6 to 1.2 V, depending on the layer, so only the mean of many is a prediction. A state's shares are as the DFT code divides it among the atoms, and another division would give other shares.", "zero_of_the_shifts": "The blank only adds HfO₂ to HfO₂, which should shift nothing, yet its vacuum step lies 0.21 ± 0.05 V from that of the stack with no layer, for an unknown cause. So the zero of these shifts is unsure by about that much, and those from the blank were mostly more negative than the measured ones. This layer's mean shift is negative from the blank and positive from the stack with no layer, so the calculation doesn't show which way it moves a threshold.", "threshold_shift_of_all_cells_V": {"mean": -0.083, "standard_error": 0.065, "cells": 126, "mean_from_the_stack_with_no_layer": 0.122}, "r2SCAN": {"vacuum_step_hafnia_less_silica_eV": -2.127, "slab_gap_eV": 3.613, "highest_filled_state_shares": {"O": 0.96, "Si": 0.03, "Hf": 0.01, "Ti": 0.0}, "lowest_empty_state_shares": {"O": 0.17, "Si": 0.0, "Hf": 0.04, "Ti": 0.79}, "threshold_shift_V": 0.699, "largest_force_left_eV_per_angstrom": 0.086, "dopants": {"Ti": {"effective_coordination_number": 4.27, "oxygen_bond_angstrom": 1.866, "share_of_its_oxygens_on_Si": 0.38, "share_of_its_oxygens_on_Hf": 0.62}}, "Si_O_Si_bridges": 42, "oxygens_on_one_Si": 12, "O_O_bonds": 0}, "structure_from_the_learned_potentials": {"cell_angstrom": [10.5, 10.5, 28.0], "elements": "O O O O O Si Si O O O O O O O Si O O Si O O O Si Si Si Si O O Si O O O Si O Si O O O O O O O Si O O O Si O Si O O Si Si O O Si O Si O O Si Si O O O Si O Si O O Si O Si O O O O Hf Hf O Hf Hf O O O O O O O O Hf O O Hf Hf O Hf O Hf Hf O O O Hf O Hf Hf O Hf O Hf O O O O Hf O Hf Hf O Hf O Hf O Hf O O O O O O O O O O O O O O O Hf Hf Hf O O Ti O Ti O Ti O Ti O O O O O", "tags": "000100001100000111100001011101001111100100100110101111101101001110011110211212212211111222212122211111211222112122121222111211122212112221212112111111111111", "positions_angstrom": [[8.595, 2.858, 5.329], [7.49, 2.323, 7.639], [4.572, 2.184, 7.923], [5.373, 6.586, 12.467], [8.938, 7.068, 8.58], [7.246, 3.088, 6.23], [4.482, 1.883, 6.334], [7.182, 4.684, 6.512], [7.937, 2.908, 11.61], [4.175, 8.113, 10.478], [0.291, 10.341, 7.993], [3.583, 8.041, 5.877], [9.866, 8.601, 6.287], [5.073, 6.066, 6.441], [10.054, 2.414, 5.931], [9.979, 4.603, 11.743], [2.047, 4.598, 11.948], [4.492, 1.747, 9.519], [3.356, 2.595, 10.346], [5.875, 2.416, 5.65], [7.478, 7.368, 6.479], [3.532, 6.531, 6.481], [8.811, 2.454, 8.561], [4.549, 7.95, 12.079], [6.568, 6.095, 7.016], [8.875, 3.797, 9.411], [4.138, 0.205, 9.868], [5.815, 5.856, 13.845], [2.935, 6.519, 8.002], [3.555, 5.092, 9.946], [10.207, 0.818, 5.593], [3.209, 9.513, 6.465], [4.633, 3.952, 12.15], [0.661, 8.706, 11.217], [0.823, 9.316, 12.686], [6.247, 2.777, 15.274], [9.027, 1.156, 9.483], [2.65, 5.409, 5.667], [6.499, 6.269, 8.637], [5.982, 1.991, 10.131], [4.184, 0.282, 6.089], [2.167, 3.931, 6.208], [0.953, 5.46, 9.693], [8.343, 9.506, 8.106], [10.048, 2.59, 7.541], [7.669, 6.796, 9.656], [5.993, 1.655, 12.779], [9.527, 10.202, 9.003], [7.859, 5.645, 10.783], [0.786, 3.398, 5.505], [3.408, 4.024, 11.151], [8.987, 0.773, 15.456], [9.909, 9.291, 10.32], [1.898, 9.176, 10.299], [0.776, 5.472, 11.308], [2.064, 4.099, 7.843], [3.365, 9.294, 9.67], [3.268, 7.984, 13.061], [1.741, 9.798, 5.869], [8.616, 4.221, 10.939], [8.673, 8.107, 7.311], [3.147, 9.31, 8.067], [0.625, 7.072, 11.577], [5.62, 9.147, 12.331], [7.16, 9.132, 11.805], [3.262, 2.797, 5.804], [2.335, 5.307, 8.913], [7.298, 8.129, 10.514], [7.527, 0.158, 11.383], [6.892, 1.651, 11.436], [8.077, 8.647, 13.062], [0.245, 10.005, 6.403], [3.889, 2.802, 22.604], [4.912, 2.831, 18.989], [10.243, 7.518, 14.479], [1.448, 2.801, 22.665], [8.754, 1.157, 18.604], [2.597, 4.551, 22.239], [9.097, 8.05, 20.65], [1.712, 8.407, 14.198], [0.008, 6.3, 21.14], [9.138, 9.806, 22.601], [5.69, 8.344, 16.936], [1.429, 4.617, 17.004], [7.456, 6.765, 18.718], [6.589, 6.778, 14.908], [10.111, 2.648, 18.956], [9.137, 2.805, 22.603], [6.696, 2.803, 22.658], [2.596, 1.05, 22.238], [6.377, 1.053, 20.84], [8.704, 7.607, 16.503], [7.843, 4.552, 22.232], [2.71, 4.266, 15.141], [1.447, 9.799, 22.664], [0.01, 2.802, 21.135], [9.1, 1.059, 20.647], [0.939, 2.604, 17.43], [3.694, 1.253, 18.604], [1.428, 8.045, 16.499], [1.54, 2.507, 15.431], [9.882, 10.084, 14.798], [2.596, 8.049, 22.241], [7.818, 9.828, 18.482], [0.183, 6.237, 16.096], [5.258, 6.303, 21.13], [6.373, 4.553, 20.841], [7.844, 8.052, 22.233], [0.058, 9.509, 18.993], [5.838, 3.313, 17.146], [3.849, 1.053, 20.653], [2.132, 0.882, 17.337], [6.697, 6.303, 22.656], [3.89, 9.805, 22.61], [1.554, 8.04, 18.434], [3.848, 8.057, 20.654], [6.151, 10.169, 17.244], [7.846, 1.053, 22.23], [1.125, 1.052, 20.849], [0.012, 9.8, 21.134], [0.014, 6.786, 18.449], [3.302, 4.639, 18.534], [3.759, 3.599, 16.744], [5.259, 2.802, 21.132], [4.549, 5.052, 14.56], [3.677, 2.467, 14.283], [2.298, 2.866, 18.926], [1.123, 4.553, 20.853], [1.449, 6.3, 22.671], [3.892, 6.303, 22.607], [4.963, 10.172, 18.946], [6.697, 9.803, 22.658], [2.695, 6.483, 18.753], [2.586, 10.125, 14.847], [9.094, 4.558, 20.648], [3.845, 4.556, 20.651], [9.138, 6.302, 22.612], [7.102, 1.836, 17.857], [1.125, 8.047, 20.852], [8.848, 8.077, 18.531], [5.258, 9.803, 21.135], [6.533, 6.544, 16.982], [9.779, 1.217, 16.855], [6.374, 8.054, 20.842], [8.79, 8.579, 14.728], [7.647, 10.343, 15.741], [5.304, 3.052, 13.641], [5.186, 5.288, 17.9], [8.013, 3.862, 14.972], [9.533, 4.819, 15.289], [2.952, 1.162, 15.546], [7.352, 4.566, 16.625], [4.633, 1.032, 16.704], [1.769, 6.028, 14.811], [6.87, 4.572, 13.589], [8.751, 2.174, 14.701]]}, "structure_after_r2SCAN": {"cell_angstrom": [10.5, 10.5, 28.0], "elements": "O O O O O Si Si O O O O O O O Si O O Si O O O Si Si Si Si O O Si O O O Si O Si O O O O O O O Si O O O Si O Si O O Si Si O O Si O Si O O Si Si O O O Si O Si O O Si O Si O O O O Hf Hf O Hf Hf O O O O O O O O Hf O O Hf Hf O Hf O Hf Hf O O O Hf O Hf Hf O Hf O Hf O O O O Hf O Hf Hf O Hf O Hf O Hf O O O O O O O O O O O O O O O Hf Hf Hf O O Ti O Ti O Ti O Ti O O O O O", "tags": "000100001100000111100001011101001111100100100110101111101101001110011110211212212211111222212122211111211222112122121222111211122212112221212112111111111111", "positions_angstrom": [[8.595, 2.858, 5.329], [7.49, 2.323, 7.639], [4.572, 2.184, 7.923], [5.248, 6.757, 12.339], [8.938, 7.068, 8.58], [7.246, 3.088, 6.23], [4.482, 1.883, 6.334], [7.182, 4.684, 6.512], [7.875, 3.03, 11.642], [4.075, 8.196, 10.436], [0.291, 10.341, 7.993], [3.583, 8.041, 5.877], [9.866, 8.601, 6.287], [5.073, 6.066, 6.441], [10.054, 2.414, 5.931], [9.989, 4.666, 11.736], [2.067, 4.709, 12.005], [4.448, 1.822, 9.525], [3.302, 2.666, 10.362], [5.875, 2.416, 5.65], [7.478, 7.368, 6.479], [3.532, 6.531, 6.481], [8.811, 2.454, 8.561], [4.452, 8.139, 12.024], [6.568, 6.095, 7.016], [8.866, 3.799, 9.424], [4.08, 0.29, 9.867], [5.631, 6.121, 13.764], [2.935, 6.519, 8.002], [3.551, 5.14, 9.948], [10.207, 0.818, 5.593], [3.209, 9.513, 6.465], [4.678, 4.072, 12.083], [0.628, 8.786, 11.215], [0.729, 9.461, 12.663], [6.06, 3.196, 15.302], [9.041, 1.16, 9.481], [2.65, 5.409, 5.667], [6.499, 6.269, 8.637], [5.908, 2.109, 10.182], [4.184, 0.282, 6.089], [2.167, 3.931, 6.208], [0.964, 5.493, 9.711], [8.343, 9.506, 8.106], [10.048, 2.59, 7.541], [7.651, 6.848, 9.648], [5.952, 1.81, 12.867], [9.527, 10.202, 9.003], [7.885, 5.723, 10.786], [0.786, 3.398, 5.505], [3.4, 4.094, 11.155], [8.694, 1.248, 15.353], [9.853, 9.288, 10.322], [1.838, 9.314, 10.304], [0.78, 5.55, 11.317], [2.064, 4.099, 7.843], [3.298, 9.395, 9.654], [3.222, 8.25, 13.062], [1.741, 9.798, 5.869], [8.615, 4.286, 10.933], [8.673, 8.107, 7.311], [3.147, 9.31, 8.067], [0.651, 7.152, 11.592], [5.538, 9.323, 12.223], [7.081, 9.26, 11.723], [3.262, 2.797, 5.804], [2.335, 5.307, 8.913], [7.248, 8.209, 10.471], [7.459, 0.302, 11.372], [6.817, 1.788, 11.487], [7.961, 8.79, 13.01], [0.245, 10.005, 6.403], [3.482, 3.409, 22.503], [4.564, 3.418, 18.903], [10.127, 7.922, 14.497], [1.04, 3.409, 22.563], [8.459, 1.648, 18.496], [2.19, 5.158, 22.138], [8.69, 8.658, 20.549], [1.651, 8.659, 14.196], [-0.399, 6.907, 21.039], [8.731, 10.413, 22.499], [5.362, 8.869, 16.799], [1.177, 5.108, 16.99], [7.112, 7.341, 18.63], [6.238, 7.13, 14.842], [9.77, 3.193, 18.833], [8.73, 3.412, 22.502], [6.289, 3.41, 22.556], [2.189, 1.658, 22.137], [5.97, 1.66, 20.738], [8.452, 8.109, 16.412], [7.436, 5.16, 22.13], [2.506, 4.642, 14.985], [1.04, 10.406, 22.562], [-0.397, 3.41, 21.033], [8.692, 1.666, 20.545], [0.625, 3.102, 17.331], [3.375, 1.805, 18.495], [1.206, 8.502, 16.514], [1.296, 2.966, 15.339], [9.577, 10.584, 14.642], [2.189, 8.657, 22.139], [7.453, 10.348, 18.412], [-0.006, 6.695, 16.145], [4.851, 6.91, 21.029], [5.965, 5.16, 20.739], [7.436, 8.659, 22.131], [-0.331, 10.126, 18.896], [5.563, 3.858, 17.108], [3.442, 1.66, 20.551], [1.811, 1.359, 17.269], [6.289, 6.911, 22.555], [3.482, 10.412, 22.509], [1.27, 8.609, 18.442], [3.441, 8.664, 20.552], [5.833, 10.678, 17.152], [7.439, 1.66, 22.129], [0.718, 1.659, 20.747], [-0.395, 10.408, 21.032], [-0.294, 7.356, 18.461], [2.945, 5.173, 18.41], [3.488, 4.071, 16.64], [4.852, 3.41, 21.03], [4.351, 5.298, 14.396], [3.484, 2.755, 14.206], [1.971, 3.385, 18.82], [0.716, 5.161, 20.752], [1.042, 6.908, 22.57], [3.485, 6.91, 22.506], [4.613, 10.716, 18.867], [6.29, 10.411, 22.557], [2.373, 7.03, 18.707], [2.392, 10.464, 14.82], [8.687, 5.166, 20.546], [3.438, 5.164, 20.549], [8.731, 6.909, 22.51], [6.794, 2.371, 17.838], [0.718, 8.654, 20.75], [8.517, 8.626, 18.424], [4.851, 10.411, 21.033], [6.199, 7.064, 16.897], [9.492, 1.699, 16.746], [5.967, 8.661, 20.74], [8.677, 8.982, 14.65], [7.347, 10.887, 15.7], [5.178, 3.229, 13.642], [4.82, 5.857, 17.766], [7.819, 4.321, 15.0], [9.342, 5.261, 15.389], [2.662, 1.546, 15.47], [7.069, 5.094, 16.603], [4.307, 1.507, 16.615], [1.637, 6.471, 14.826], [6.762, 4.905, 13.567], [8.524, 2.662, 14.6]]}, "run_times": ["melt and quench of 2 cells with the learned potential PET-MAD, 64 runs (156 atoms): 2,020 to 5,730 s each on 4 vCPUs (AMD EPYC, Intel Xeon).", "r²SCAN relaxation, 128 runs (156 atoms): 102 to 724 s each on 16 vCPUs (AMD EPYC, Intel Xeon).", "HSE06 single point, 4 runs (156 atoms): 364 to 575 s each on 16 vCPUs (AMD EPYC)."]}